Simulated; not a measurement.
{"formula": "C2H3CuN4", "space_group": "P2_1/c", "property": "one free layer's structure and bands, and the energy to peel it off the crystal", "method": {"name": "r²SCAN+rVV10, with HSE06 for the gap that is marked so", "program": "dft", "known_error": "In our tests its exfoliation energies lay within the wide scatter of measurements for three crystals and 35% under the one measurement for a fourth, the gaps of 11 monolayers were on average a fifth narrower than tunnelling spectra give on a substrate (which itself narrows them), and the ionisation energies of three dichalcogenides were within 0.15 eV of the usual values on a substrate, so that with the narrow gaps their affinities came out 0.4 to 0.6 eV too large, while wide-gap BN's ionisation energy was 1.5 eV too small. Those tests were all without HSE06."}, "notes": ["The layers touch through hydrogen atoms and may be held by hydrogen bonds, which hold none of the crystals in our tests.", "The layer's values leave out spin–orbit coupling.", "The shortest contact between the crystal's layers is H–H.", "The layer was relaxed with about 14 Å of vacuum between its images, keeping its symmetry, and wasn't tested for distortions or unstable vibrations. Its cell is converged to about 0.3% by its stress, with any steps made between relaxations in fixed cells.", "The space group and the ground state are the bulk crystal's, as are the sizes of the errors in the later notes, though their warnings about the method hold for the layer too.", "The remaining notes are on the crystal's structure and ground state.", "The gap in r²SCAN+rVV10 is typically 20 to 30% too narrow, by our tests."], "caution": "Some of these results are doubtful; see the notes after them.", "values": {"exfoliation_energy_meV_per_Å2": 23.1, "exfoliation_energy_meV_per_atom": 61, "layer_band_gap_eV": 2.88, "layer_gap_is_direct": true, "layer_valence_top_at": "Γ", "layer_conduction_bottom_at": "Γ", "layer_band_gap_hse06_eV": 3.92, "layer_ionisation_energy_eV": 3.64, "layer_electron_affinity_eV": 0.76, "layer_magnetic_order": "none", "layer_thickness_between_outermost_nuclei_Å": 4.03, "layer_strain_when_freed_percent": {"least": -1.2, "greatest": 0.4}, "layer_spacing_in_the_crystal_Å": 3.4, "shortest_contact_between_layers_Å": 2.35}, "structure": {"free_layer": {"layer_group_in_its_standard_setting": "p2_1/b11", "cell": {"a": 10.16, "b": 10.388, "gamma": 90.0}, "columns": ["element", "x", "y", "height_Å"], "atoms": [["Cu", 0.1153, 0.6138, -0.48], ["Cu", 0.3847, 0.1138, -0.48], ["Cu", 0.6153, 0.8862, 0.48], ["Cu", 0.8847, 0.3862, 0.48], ["C", 0.2453, 0.8658, -0.909], ["C", 0.2547, 0.3658, -0.909], ["C", 0.1224, 0.2274, -0.144], ["C", 0.3776, 0.7274, -0.144], ["C", 0.6224, 0.2726, 0.144], ["C", 0.8776, 0.7726, 0.144], ["C", 0.7453, 0.6342, 0.909], ["C", 0.7547, 0.1342, 0.909], ["N", 0.1341, 0.9231, -1.418], ["N", 0.3659, 0.4231, -1.418], ["N", 0.245, 0.2381, -0.673], ["N", 0.255, 0.7381, -0.673], ["N", 0.1479, 0.4307, -0.546], ["N", 0.3521, 0.9307, -0.546], ["N", 0.0612, 0.3389, -0.043], ["N", 0.4388, 0.8389, -0.043], ["N", 0.5612, 0.1611, 0.043], ["N", 0.9388, 0.6611, 0.043], ["N", 0.6479, 0.0693, 0.546], ["N", 0.8521, 0.5693, 0.546], ["N", 0.745, 0.2619, 0.673], ["N", 0.755, 0.7619, 0.673], ["N", 0.6341, 0.5769, 1.418], ["N", 0.8659, 0.0769, 1.418], ["H", 0.081, 0.8645, -2.015], ["H", 0.419, 0.3645, -2.015], ["H", 0.1515, 0.0106, -1.821], ["H", 0.3485, 0.5106, -1.821], ["H", 0.5787, 0.3628, -0.153], ["H", 0.9213, 0.8628, -0.153], ["H", 0.0787, 0.1372, 0.153], ["H", 0.4213, 0.6372, 0.153], ["H", 0.6515, 0.4894, 1.821], ["H", 0.8485, 0.9894, 1.821], ["H", 0.581, 0.6355, 2.015], ["H", 0.919, 0.1355, 2.015]], "relaxed_in": "r²SCAN+rVV10"}, "bulk_crystal": {"cell": {"a": 3.427, "b": 10.279, "c": 10.35, "beta": 97.38}, "sites": [["Cu", "4e", 0.1331, 0.1153, 0.3918], ["C", "4e", 0.0484, 0.1209, 0.7762], ["C", "4e", 0.2535, 0.2462, 0.1451], ["N", "4e", 0.0335, 0.0582, 0.6642], ["N", "4e", 0.1651, 0.1457, 0.5772], ["N", "4e", 0.1814, 0.2445, 0.7701], ["N", "4e", 0.3865, 0.134, 0.0929], ["H", "4e", 0.0371, 0.5771, 0.6368], ["H", "4e", 0.472, 0.6529, 0.4853], ["H", "4e", 0.4399, 0.5819, 0.3387]], "relaxed_in": "r²SCAN+rVV10", "starting_structure": "a measured one from the Crystallography Open Database"}}, "ground_state": {"method": "r²SCAN+rVV10", "program": "dft", "energy_above_hull_meV_per_atom": 147, "magnetic_order": "none"}, "notes_on_the_results": {"notes": ["Where the edges lie is less sure than the gap, since other valleys may come close.", "In HSE06, by the DFT code, at the same positions and without spin–orbit coupling, the layer's gap is 3.92 eV, direct or nearly so. The crystal's gap in HSE06 is 3.84 eV.", "The lowest empty level lies so near the vacuum's that it may be a diffuse state, which spreads out from the layer's faces. Its depth, and so the gap and the affinity, can depend much on the functional."]}, "run_times": {"this_property": ["r²SCAN+rVV10 single point, 8 runs (40 atoms): from 8 s (72 k-points) to 13 s (9 k-points, cell with vacuum) on 16 vCPUs (AMD EPYC), summing to 81 s.", "r²SCAN+rVV10 relaxation in a fixed cell, 6 runs (40 atoms): from 16 s (72 k-points, 9 steps) to 39 s (9 k-points, cell with vacuum, 9 steps) on 16 vCPUs (AMD EPYC), summing to 2.8 min.", "r²SCAN+rVV10 single point with band energies, 2 runs (40 atoms, 9 k-points, cell with vacuum): 19 s (bands at 5 k-points) and 44 s (bands at 38 k-points) on 16 vCPUs (AMD EPYC).", "HSE06 single point (40 atoms, 4 k-points, cell with vacuum): 40 s on 32 vCPUs (AMD EPYC).", "HSE06 single point with band energies (40 atoms, 28 k-points, bands at 5 k-points): 29 s on 16 vCPUs (AMD EPYC).", "Together these used 1.9 vCPU-hours."]}}